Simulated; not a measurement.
{"formula": "Cs3UI6", "space_group": "P4_2/m", "property": "magnetic ground state among collinear orders", "method": {"name": "r²SCAN+U (U = 1 eV on uranium)", "program": "dft", "known_error": "On oxides and halides of Ce and uranium we have tested it on only two measured magnets, which are too few to give its error."}, "notes": ["The moments are spins alone, and a site's is that within a sphere whose radius is about 0.4 of its atom's shortest bond.", "The values with spin–orbit coupling rest on a further run, with no atom moved and the spins started along c. All the others leave it out. A small change in an actinide's spin doesn't show that the coupling matters little.", "The moments on uranium are the spins alone, without the orbital moment, which opposes the spin and is usually as large or larger. The real moments on uranium, and their order, may be quite different, or they may vanish.", "In our tests on UO₂, CeO₂ and CeF₃, the gap in r²SCAN+U was about 1 to 3 eV too narrow (against the measured gaps in Chen and Kaltsoyannis, J. Phys. Chem. C 126, 11426, 2022; Lukens et al., Chemical Science, 2023; and Itoh et al., Journal of Luminescence, 2009).", "With spin–orbit coupling a gap in r²SCAN+U is usually too narrow, so it needn't be nearer the real one than the gap without."], "caution": "Some of these results are doubtful; see the notes after them.", "structure": {"cell": {"a": 10.693, "c": 8.806}, "sites": [["Cs", "2a", 0, 0, 0], ["Cs", "4j", 0.412, 0.2321, 0], ["U", "2c", 0, 0.5, 0], ["I", "4j", 0.2847, 0.5713, 0], ["I", "8k", 0.0616, 0.2994, 0.2517]], "relaxed_in": "r²SCAN+U (U = 1 eV on uranium)", "starting_structure": "a guess, made by putting other elements into another crystal's structure, and relaxing or resizing it with learned potentials"}, "values": {"magnetic_order": "ferromagnetic", "kind_of_order_is_decided_in_this_method": false, "net_moment_μB_per_formula_unit": 3.0, "magnetisation_T": 0.069, "site_moments_μB": {"U": 2.86}, "with_spin_orbit": {"sizes_of_spin_moments_μB": {"U": 2.75}, "net_spin_moment_μB_per_formula_unit": 2.9}, "without_it_on_the_same_k_points": {"sizes_of_spin_moments_μB": {"U": 2.86}, "net_spin_moment_μB_per_formula_unit": 3.0}, "list_of_orders": [{"order": "parallel spins", "energy_meV_per_magnetic_atom": 0}, {"order": "spins opposed in all of the U–U pairs at 8.75 Å", "energy_meV_per_magnetic_atom": 0.1}, {"order": "spins opposed in half of the U–U pairs at 8.75 Å", "energy_meV_per_magnetic_atom": 0.1}, {"order": "no moments", "energy_meV_per_magnetic_atom": 2698}]}, "ground_state": {"method": "r²SCAN+U", "program": "dft", "energy_above_hull_meV_per_atom": 0}, "notes_on_the_results": {"notes": ["By their coarse meshes of k-points, the list's energies can be several meV off.", "The magnetic order is undecided, since the lowest states are too close to rank with confidence. One of them has opposed spins and no net moment, and the values are for another. The spins lie 8.7 Å or more apart and hardly couple, so they would be paramagnetic at all but the lowest temperatures.", "This is the lowest state found from four collinear starts. The list's distances and energies, per U, are from rougher runs with fewer k-points, on the structure relaxed from parallel spins. With the full k-points, and relaxed only where that promised a gain, the best other state lies within 0.1 meV per U of it. The gap depends on the order: in r²SCAN+U and on the same k-points, another state, with opposed spins and no net moment, has a gap that is 0.11 eV wider. In the list, the state at +2698 is a metal.", "The electrons with a U may settle in several states, and this is the lowest that a search found in this cell.", "The ground state's band edges weren't searched for again with spin–orbit coupling, so its gap with that may be too wide."]}}